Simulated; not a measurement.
{"property": "hyperfine couplings of a paramagnetic defect, as ESR and ENDOR would see them", "host": "α-quartz SiO₂", "formula": "SiO2", "defect": "Tc on a site of Si", "symbol": "Tc_Si", "charge": -1, "spin_S": "2", "method": "Every coupling is calculated by DFT, and not measured, in the plane-wave PAW program VASP 6.6.1 (a patched build), with the tensors as in Szász, Hornos, Marsman and Gali (Phys. Rev. B 88, 075202). Each is under its method's name: the screened hybrid HSE06; DD-PBE0, an unscreened hybrid with a share of 1/ε∞ = 0.417 of exact exchange (with ε∞ from r²SCAN in our DFT code); the meta-GGA r²SCAN; or the GGA PBEsol. With less exact exchange a trapped carrier tends to spread further. The cell has 144 sites, on r²SCAN's lattice from our DFT code, with the Γ point alone, a cutoff of 400 eV and the PAW files O, Si_GW and Tc_sv_GW. The starting structure and the spin came from an earlier search over sites, shapes and spins, in r²SCAN and HSE06 in our DFT code. HSE06 relaxed it at that spin, aiming at forces under 0.05 eV/Å. Each method was then made self-consistent at that one structure and spin, from HSE06's orbitals. The contact term includes VASP's perturbative term for the core's polarisation at O and Tc, which VASP finds with a GGA's potential in every method. It leaves out the frozen core's polarisation at Si. No zero-field splitting is given, since this method can't give one for spins on heavier atoms or on separate anions. The calculation is scalar-relativistic, with no spin–orbit coupling, and so has no g shift and no orbital term. It has no vibrations either. Nuclear spins, moments and abundances are from EasySpin's table, after Stone (IAEA INDC(NDS)-0658 and 0650).", "lab_check": "For transition-metal guests' own nuclei, the method missed its check against 28 measured couplings: HSE06's median error in a coupling's size was 39%, with 8 within 30%. DD-PBE0's was 39%, r²SCAN's 51% and PBEsol's 48%. Even the 16 d³ and d⁵ ions of V to Fe, which have little orbital moment, were all too small in size in HSE06, by 30 to 57%. The 5 d⁷ and d⁸ ions of Co, Ni and Cu, whose orbital term is left out, were all too large, by 15 to 216%. For nuclei other than transition-metal guests' own, the method passed its check against 73 measured couplings of 45 centres: HSE06's median error in a coupling's size was 7%, with 65 within 30%. DD-PBE0's was 7%, r²SCAN's 10% and PBEsol's 19%. HSE06's median error in 16 measured quadrupole couplings' sizes was 8%, and 58 of 71 centres had the point group of their source's model. Signs weren't checked, and many of the measured values were read from abstracts or from others' tables. Another 8 measured centres have no finished calculation.", "known_error": "In tests in HSE06 on a few centres, the largest coupling of the atom with the most spin changed by up to 7% in a cell twice as large (5 centres, in SiC, AlN, Si₃N₄ and HfO₂), by up to 3% with a higher cutoff and finer grids (9 centres), and by under 1% when relaxed further (10). In the first two of those tests, weaker couplings changed by up to 11% and 6%. All of those were at the Γ point. For five more centres in smaller cells of InGaZnO₄, In₂O₃ and ZnO, three of them at a mean-value point, the higher cutoff and finer grids changed none by over 4%. In narrower gaps the spin reaches further, and the errors are larger: for Se⁺ in Si, in PBEsol, 512 sites on a mesh changed the nearest Si's coupling by about 20%, and a weaker one by over a factor of two. Each PAW file was tested on a few small radicals or free ions, against all-electron X2C in PySCF in the same functional, with the coupling's operator by our own code. Each isotope below has VASP's error in a for the worst test with s-like spin, and for the worst with pure p or d spin, whose a comes from polarisation alone, where there was such a test. Those errors are percentages of the all-electron HSE06 value, and a positive one lies on the side away from zero. With p or d spin, much of r²SCAN's and PBEsol's difference from HSE06 in a is this error in the core's treatment, so b and the atoms' spins compare the functionals more fairly. The field gradients weren't tested in that way. Quadrupole couplings of B, Zn, Ga, Ge and In may be somewhat off. Searching 47 defects again, with three times the random moves, found a state that was over 0.1 eV lower at 5 of their 154 stable charges (3%), all in oxides.", "definitions": "Couplings are for H = S·A·I, with the state's whole spin S, and include the sign of the isotope's magnetic moment. The isotropic part a is the contact term. The axial part b is half of the dipolar principal value of largest size, so an axial tensor has a + 2b along its axis and a − b across it. At g = 2, 28.0 MHz splits a line by 1 mT. Vzz is the electric field gradient's principal value of largest size, and η is |Vxx − Vyy|/|Vzz|. In the methods other than HSE06, b and Vzz are from the principal values whose axes lie nearest to HSE06's. An atom's spin is the net spin, in electrons, of all the space that is nearer to it than to any other atom, so a vacancy's is shared among its neighbours. The parts by angular momentum are those within its PAW sphere, which misses much of a diffuse orbital and can take in some of a neighbour's. Places are in Å from the defect's middle. They and the axes are in the Cartesian frame of the primitive cell below. A small v is a vacancy.", "notes": ["Spin lies in the d shell of Tc. Except in high-spin d⁵ and octahedral d³, the missing orbital term can change its couplings by up to a factor of three, or even their sign."], "structure_in_HSE06": {"in_words": "One Tc lies on a 4-fold site of Si, with 4 O at 1.93 to 1.97 Å.", "atoms_as_element_x_y_z_spin": ["Tc 0.00 0.00 0.00 3.27", "O -1.28 1.33 -0.57 0.15", "O 1.83 -0.32 0.54 0.15", "O 0.24 -0.94 -1.71 0.16", "O -0.93 -0.28 1.71 0.16"]}, "spin_on_all_atoms_by_element": {"HSE06": {"O": 0.68, "Si": 0.05, "Tc": 3.27}, "DD-PBE0": {"O": 0.62, "Si": 0.04, "Tc": 3.34}, "r²SCAN": {"O": 0.72, "Si": 0.06, "Tc": 3.22}, "PBEsol": {"O": 0.81, "Si": 0.07, "Tc": 3.11}}, "isotopes": {"⁹⁹Tc": {"I": "9/2", "γ/2π_MHz/T": 9.629, "Q_barn": -0.129, "natural_abundance_percent": 0.0, "tests_on_radicals": {"with pure d spin": {"all_electron_a_in_HSE06_MHz": -621, "VASP's_error_percent": {"HSE06": 1, "r²SCAN": 2, "PBEsol": 0}}}}, "¹⁷O": {"I": "5/2", "γ/2π_MHz/T": -5.774, "Q_barn": -0.0256, "natural_abundance_percent": 0.038, "tests_on_radicals": {"with s-like spin": {"all_electron_a_in_HSE06_MHz": -275, "VASP's_error_percent": {"HSE06": 3, "r²SCAN": 15, "PBEsol": 6}}, "with pure p spin": {"all_electron_a_in_HSE06_MHz": -58.8, "VASP's_error_percent": {"HSE06": 5, "r²SCAN": 69, "PBEsol": 19}}, "VASP's_error_in_b_in_HSE06_percent": 2}}, "²⁹Si": {"I": "1/2", "γ/2π_MHz/T": -8.465, "natural_abundance_percent": 4.6832, "tests_on_radicals": {"with s-like spin": {"all_electron_a_in_HSE06_MHz": -416, "VASP's_error_percent": {"HSE06": 1, "r²SCAN": -5, "PBEsol": 2}}, "with pure p spin": {"all_electron_a_in_HSE06_MHz": -145, "VASP's_error_percent": {"HSE06": 3, "r²SCAN": -15, "PBEsol": 8}}, "VASP's_error_in_b_in_HSE06_percent": -1}}}, "about_the_shells": "No symmetry was imposed on the runs. The approximate point group has those of the crystal's operations that keep the nearby atoms within 0.07 Å (0.2 Å in a flexible network, if its bonds match), and the main spins and their couplings within 15%, in HSE06 or on a mesh if one was run. Spins and tensors are averaged over it, since the supercell and its k-point often have less symmetry than the defect. Where they split like nuclei by more than that, the group found is too low. A shell is the nuclei of one element that lie about as far from the defect's middle and whose principal values match within about 5% of the largest, by symmetry or by chance. Its values are their mean, and its place, neighbours and axis are those of one of them. Only the defect's own atoms, those with the most spin and the most strongly coupled are given, and none that lies nearly as close to the defect's image in the next cell. The values are for one frozen structure, whose spin can be gathered on fewer atoms than ESR finds. A real centre that hops or tunnels between like distortions shows their average, and one on another of the host's sites may differ.", "approximate_point_group": "C2", "shells": [{"nucleus": "⁹⁹Tc", "count": 1, "role": "the defect's own and the one with the most spin in HSE06", "place_Å": "0.00 0.00 0.00", "neighbours": "4 O at 1.93 to 1.97 Å", "spin_on_each_atom": {"HSE06": 3.272, "DD-PBE0": 3.341, "r²SCAN": 3.222, "PBEsol": 3.113}, "spin_in_its_sphere_in_HSE06": {"s": 0.028, "p": 0.023, "d": 2.888, "f": 0.002}, "isotropic_a_MHz": {"HSE06": -102, "DD-PBE0": -180, "r²SCAN": -80.0, "PBEsol": 31.7}, "core's_part_of_a_in_HSE06_MHz": -72.3, "axial_b_MHz": {"HSE06": 11.9, "DD-PBE0": 11.2, "r²SCAN": 9.03, "PBEsol": 13.2}, "principal_values_in_HSE06_MHz": [-122, -105, -77.6], "axis_of_b_in_HSE06": "0.50 0.87 0.00", "quadrupole_coupling_eQVzz/h_MHz": {"HSE06": -57.7, "DD-PBE0": -60.7, "r²SCAN": -56.0, "PBEsol": -52.8}, "η_in_HSE06": 0.4}, {"nucleus": "¹⁷O", "count": 2, "place_Å": "0.24 -0.94 -1.70", "from_the_nearest_atom_with_the_most_spin_Å": 1.96, "neighbours": "1 Si at 1.58 Å and 1 Tc at 1.96 Å", "spin_on_each_atom": {"HSE06": 0.158, "DD-PBE0": 0.146, "r²SCAN": 0.167, "PBEsol": 0.185}, "spin_in_its_sphere_in_HSE06": {"s": 0.004, "p": 0.078}, "isotropic_a_MHz": {"HSE06": -7.04, "DD-PBE0": -7.3, "r²SCAN": -10.8, "PBEsol": -6.22}, "core's_part_of_a_in_HSE06_MHz": 3.54, "axial_b_MHz": {"HSE06": -2.24, "DD-PBE0": -2.13, "r²SCAN": -2.48, "PBEsol": -2.35}, "principal_values_in_HSE06_MHz": [-11.5, -6.69, -2.9], "quadrupole_coupling_eQVzz/h_MHz": {"HSE06": -3.65, "DD-PBE0": -3.73, "r²SCAN": -3.42, "PBEsol": -3.39}, "η_in_HSE06": 0.49}, {"nucleus": "¹⁷O", "count": 2, "place_Å": "-1.28 1.33 -0.57", "from_the_nearest_atom_with_the_most_spin_Å": 1.93, "neighbours": "1 Si at 1.57 Å and 1 Tc at 1.93 Å", "spin_on_each_atom": {"HSE06": 0.154, "DD-PBE0": 0.142, "r²SCAN": 0.162, "PBEsol": 0.181}, "spin_in_its_sphere_in_HSE06": {"s": 0.004, "p": 0.07}, "isotropic_a_MHz": {"HSE06": -7.17, "DD-PBE0": -7.3, "r²SCAN": -10.9, "PBEsol": -6.41}, "core's_part_of_a_in_HSE06_MHz": 3.15, "axial_b_MHz": {"HSE06": 2.1, "DD-PBE0": 1.99, "r²SCAN": 2.2, "PBEsol": 2.25}, "principal_values_in_HSE06_MHz": [-11.0, -7.54, -2.96], "quadrupole_coupling_eQVzz/h_MHz": {"HSE06": -3.64, "DD-PBE0": -3.7, "r²SCAN": -3.39, "PBEsol": -3.39}, "η_in_HSE06": 0.29}, {"nucleus": "²⁹Si", "count": 2, "place_Å": "-1.77 2.02 -1.90", "from_the_nearest_atom_with_the_most_spin_Å": 3.29, "neighbours": "4 O at 1.57 to 1.63 Å", "spin_on_each_atom": {"HSE06": 0.014, "DD-PBE0": 0.012, "r²SCAN": 0.015, "PBEsol": 0.018}, "spin_in_its_sphere_in_HSE06": {"s": 0.004, "p": 0.006, "d": 0.004}, "isotropic_a_MHz": {"HSE06": -8.79, "DD-PBE0": -7.7, "r²SCAN": -9.66, "PBEsol": -11.0}, "axial_b_MHz": {"HSE06": -0.74, "DD-PBE0": -0.73, "r²SCAN": -0.75, "PBEsol": -0.76}, "principal_values_in_HSE06_MHz": [-10.3, -8.37, -7.73], "axis_of_b_in_HSE06": "0.37 -0.65 0.67"}, {"nucleus": "²⁹Si", "count": 2, "place_Å": "1.05 -2.27 -1.97", "from_the_nearest_atom_with_the_most_spin_Å": 3.19, "neighbours": "4 O at 1.58 to 1.63 Å", "spin_on_each_atom": {"HSE06": 0.011, "DD-PBE0": 0.009, "r²SCAN": 0.012, "PBEsol": 0.015}, "spin_in_its_sphere_in_HSE06": {"s": 0.003, "p": 0.004, "d": 0.004}, "isotropic_a_MHz": {"HSE06": -5.81, "DD-PBE0": -4.91, "r²SCAN": -6.39, "PBEsol": -7.75}, "axial_b_MHz": {"HSE06": -0.68, "DD-PBE0": -0.67, "r²SCAN": -0.69, "PBEsol": -0.7}, "principal_values_in_HSE06_MHz": [-7.17, -5.32, -4.93], "axis_of_b_in_HSE06": "-0.31 0.80 0.52"}, {"nucleus": "¹⁷O", "count": 2, "place_Å": "2.14 -1.90 -3.13", "from_the_nearest_atom_with_the_most_spin_Å": 4.24, "neighbours": "2 Si at 1.61 to 1.63 Å", "spin_on_each_atom": {"HSE06": 0.005, "DD-PBE0": 0.004, "r²SCAN": 0.007, "PBEsol": 0.008}, "spin_in_its_sphere_in_HSE06": {"p": 0.004}, "isotropic_a_MHz": {"HSE06": -0.63, "DD-PBE0": -0.54, "r²SCAN": -0.85, "PBEsol": -0.88}, "core's_part_of_a_in_HSE06_MHz": 0.17, "axial_b_MHz": {"HSE06": -0.32, "DD-PBE0": -0.29, "r²SCAN": -0.36, "PBEsol": -0.38}, "principal_values_in_HSE06_MHz": [-1.27, -0.35, -0.28], "axis_of_b_in_HSE06": "0.64 -0.48 -0.60", "quadrupole_coupling_eQVzz/h_MHz": {"HSE06": -4.74, "DD-PBE0": -4.83, "r²SCAN": -4.52, "PBEsol": -4.48}, "η_in_HSE06": 0.36}, {"nucleus": "¹⁷O", "count": 2, "place_Å": "-2.66 1.01 -2.78", "from_the_nearest_atom_with_the_most_spin_Å": 3.98, "neighbours": "2 Si at 1.60 to 1.61 Å", "spin_on_each_atom": {"HSE06": 0.003, "DD-PBE0": 0.002, "r²SCAN": 0.003, "PBEsol": 0.004}, "spin_in_its_sphere_in_HSE06": {"p": 0.002}, "isotropic_a_MHz": {"HSE06": -0.72, "DD-PBE0": -0.59, "r²SCAN": -0.91, "PBEsol": -1.05}, "core's_part_of_a_in_HSE06_MHz": 0.06, "axial_b_MHz": {"HSE06": -0.23, "DD-PBE0": -0.21, "r²SCAN": -0.23, "PBEsol": -0.25}, "principal_values_in_HSE06_MHz": [-1.18, -0.52, -0.48], "axis_of_b_in_HSE06": "0.62 -0.14 0.77", "quadrupole_coupling_eQVzz/h_MHz": {"HSE06": -5.29, "DD-PBE0": -5.38, "r²SCAN": -5.05, "PBEsol": -5.02}, "η_in_HSE06": 0.32}, {"nucleus": "¹⁷O", "count": 2, "place_Å": "-3.46 0.13 0.75", "from_the_nearest_atom_with_the_most_spin_Å": 3.54, "neighbours": "2 Si at 1.60 to 1.62 Å", "spin_on_each_atom": {"HSE06": 0.003, "DD-PBE0": 0.003, "r²SCAN": 0.004, "PBEsol": 0.006}, "spin_in_its_sphere_in_HSE06": {"p": 0.001}, "isotropic_a_MHz": {"HSE06": -0.44, "DD-PBE0": -0.27, "r²SCAN": -0.58, "PBEsol": -0.89}, "core's_part_of_a_in_HSE06_MHz": 0.04, "axial_b_MHz": {"HSE06": -0.23, "DD-PBE0": -0.23, "r²SCAN": -0.22, "PBEsol": -0.23}, "principal_values_in_HSE06_MHz": [-0.9, -0.23, -0.2], "axis_of_b_in_HSE06": "0.97 -0.03 -0.23", "quadrupole_coupling_eQVzz/h_MHz": {"HSE06": -5.71, "DD-PBE0": -5.8, "r²SCAN": -5.48, "PBEsol": -5.43}, "η_in_HSE06": 0.06}], "agreement_between_methods": {"about": "Each is against HSE06. The overlap is 1 − Σ|s − s′|/Σ(|s| + |s′|) over all atoms, and is 1 where their spins are the same. The counts and the mean are over the shells above that have a principal value of 5 MHz or more in HSE06, and the mean is of the changes' sizes, in the principal value whose axis lies nearest to that of HSE06's largest.", "DD-PBE0": {"overlap_of_the_atoms'_spins": 0.98, "shells_with_the_same_sign_of_a": "5 of 5", "same_strongest_shell": true, "mean_change_in_the_largest_principal_value_percent": 18}, "r²SCAN": {"overlap_of_the_atoms'_spins": 0.99, "shells_with_the_same_sign_of_a": "5 of 5", "same_strongest_shell": true, "mean_change_in_the_largest_principal_value_percent": 22}, "PBEsol": {"overlap_of_the_atoms'_spins": 0.96, "shells_with_the_same_sign_of_a": "4 of 5", "same_strongest_shell": true, "mean_change_in_the_largest_principal_value_percent": 34}}, "host_crystal": {"space_group": "P3_221", "primitive_cell_Å": ["4.9192 0.0000 0.0000", "-2.4596 4.2602 0.0000", "0.0000 0.0000 5.4160"], "supercell_matrix": [[-2, 1, 0], [-2, -3, 0], [2, 1, 2]], "nearest_image_Å": 13}, "run_times": ["a rough start in PBEsol or PBEsol+U, an HSE06 relaxation, and the couplings in HSE06 and then in the three other methods, in VASP (144 atoms): 7,227 s on 16 vCPUs (AMD EPYC)."]}